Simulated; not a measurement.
{"formula": "Mg3Pt2Ag", "space_group": "Cmmm", "property": "electric field gradients and quadrupole couplings", "method": {"name": "r²SCAN", "program": "dft", "known_error": "These runs use's own PAW data, which differ from the ground state's."}, "notes": ["The gradients are for atoms at rest. Vzz is the tensor's principal value of largest size. A coupling is the size of eQVzz/h, for the isotope's tabulated quadrupole moment Q (Stone, IAEA, INDC(NDS)-0833, 2021). A site's number counts its element's sites in the structure's order.", "Spin–orbit coupling is left out, which can move the gradients at and beside Pt. In our tests it moved some heavy elements' by next to nothing, and Bi's in Bi₂Se₃ by over half.", "We haven't compared a gradient at Pt with measurement, so the known error doesn't cover it."], "caution": "Some of these results are doubtful; see the notes after them.", "values": {"sites": {"Mg1": {"Vzz_1e21_V_per_m2": -1.6, "asymmetry": 0.86, "isotope": "25Mg", "quadrupole_coupling_size_MHz": 7.68, "highest_NQR_line_MHz": 2.08}, "Mg2": {"Vzz_1e21_V_per_m2": -0.8, "asymmetry": 0.33, "isotope": "25Mg", "quadrupole_coupling_size_MHz": 3.85, "highest_NQR_line_MHz": 1.13}, "Pt": {"Vzz_1e21_V_per_m2": -14.6, "asymmetry": 0.14, "Vzz_axis": "along c (towards a neighbouring Pt)"}, "Ag": {"Vzz_1e21_V_per_m2": 2.89, "asymmetry": 0.32}}}, "structure": {"cell": {"a": 4.634, "b": 14.046, "c": 3}, "sites": [["Mg", "2a", 0, 0, 0], ["Mg", "4i", 0, 0.3224, 0], ["Pt", "4j", 0, 0.1584, 0.5], ["Ag", "2c", 0.5, 0, 0.5]], "relaxed_in": "r²SCAN", "starting_structure": "a calculated one from the Alexandria database"}, "ground_state": {"method": "r²SCAN", "program": "dft", "energy_above_hull_meV_per_atom": 14, "magnetic_order": "none"}, "notes_on_the_results": {"notes": ["By Löwdin's projections in the DFT code, Pt's d orbitals hold 9.44 electrons, and dxy + dx²−y² − (dxz + dyz)/2 − dz² is +0.10, with z along the axis of Vzz. These counts move charge from anions to cations, so they compare only between sites with like neighbours, and to about 0.03 electron. A positive imbalance makes Vzz more positive, but uneven p orbitals, which aren't counted, often outweigh it.", "The gradient at Pt is what is left of large parts that cancel.", "At Mg1, Mg2 and Ag, a coarser mesh of k-points may change the gradient by up to a quarter, or by 0.04 × 10²¹ V/m² where it is small.", "Where the asymmetry is near 1, Vzz's sign and axis say little."]}, "run_times": {"this_property": ["r²SCAN single point with electric field gradients (6 atoms, 3,888 k-points): 60 s on 4 vCPUs (Intel Xeon).", "r²SCAN single point with electric field gradients on a coarser k-mesh as a check (6 atoms, 1,950 k-points): 76 s on 4 vCPUs (Intel Xeon).", "r²SCAN single point (6 atoms, 972 k-points): 25 s on 4 vCPUs (AMD EPYC).", "Together these used 11 vCPU-minutes."]}}